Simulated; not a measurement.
{"formula": "ZnIn9Bi2", "space_group": "P4/mmm", "property": "Bader charges", "method": {"name": "r²SCAN, with Bader's analysis of the density", "program": "our DFT code", "known_error": "In our tests on over 100 crystals, our DFT code's and VASP's mean charges of an element differed by 0.01 e in the median, and by about 0.3 e at most, in perchlorates, where our DFT code's match a calculation with all the electrons."}, "notes": ["Sites are numbered by element in the order of the structure's list, and are given only where an element's atoms differ by 0.05 e or more.", "A Bader charge is not an oxidation state: in a salt it's usually smaller, and in an alloy it also counts how the atoms share the space.", "Our own script averages the atoms' charges, and gives any maximum of the density on a bond between two like atoms of a non-metal or metalloid to those atoms.", "Electrons between the atoms, as in an electride, count as an atom's unless the density has a maximum there.", "The values leave out spin–orbit coupling."], "caution": "The crystal's structure or ground state is in some doubt; see the notes after the results.", "structure": {"cell": {"a": 4.377, "c": 16.799}, "sites": [["Zn", "1a", 0, 0, 0], ["In", "1c", 0.5, 0.5, 0], ["In", "2e", 0, 0.5, 0.5], ["In", "2h", 0.5, 0.5, 0.2912], ["In", "4i", 0, 0.5, 0.1417], ["Bi", "2g", 0, 0, 0.3495]], "relaxed_in": "r²SCAN", "starting_structure": "a calculated one from the Alexandria database"}, "values": {"mean_charges_e": {"Zn": -0.09, "In": 0.07, "Bi": -0.28}, "charges_of_unlike_sites_e": {"In1": -0.05, "In2": 0.11, "In3": 0.19, "In4": 0.03}, "mean_basin_volumes_Å3": {"Zn": 19.7, "In": 26.0, "Bi": 34.1}}, "ground_state": {"method": "r²SCAN", "program": "our DFT code", "energy_above_hull_meV_per_atom": 84, "magnetic_order": "none"}, "notes_on_the_results": {"notes": ["The remaining notes are on the crystal's structure and ground state.", "The crystal's relaxation moved far from the starting structure."]}, "run_times": {"this_property": ["Our DFT code, r²SCAN single point with Bader charges (12 atoms, 256 k-points): 28 s on 4 vCPUs (AMD EPYC)."]}}